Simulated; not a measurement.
{"formula": "Ni2TiAl", "space_group": "Fm-3m", "property": "relaxed structure and ground state", "method": {"name": "r²SCAN+rVV10", "program": "dft", "in_general": "The crystal is relaxed with density functional theory in a plane-wave PAW code, using r²SCAN+rVV10, with spin. That is r²SCAN, a meta-GGA functional, with the nonlocal rVV10 term for dispersion forces. DFT starts from a learned potential's guess (PET-MAD or PET-OMat) where that lies near the starting structure, and from the starting structure too where the guess goes far. A few collinear magnetic orders are tried wherever a moment survives, and the relaxation keeps the starting symmetry unless such an order lowers it. All this is at 0 K, for perfectly ordered crystals, without zero-point energy, spin–orbit coupling or a Hubbard U."}, "values": {"volume_Å3_per_atom": 12.4, "density_g_per_cm3": 6.44, "formation_energy_eV_per_atom": -0.632, "cohesive_energy_eV_per_atom": 5.25, "band_gap_eV": 0.0, "magnetic_order": "none"}, "structure": {"cell": {"a": 5.832}, "sites": [["Ni", "8c", 0.25, 0.25, 0.25], ["Ti", "4a", 0, 0, 0], ["Al", "4b", 0.5, 0.5, 0.5]], "relaxed_in": "r²SCAN+rVV10", "starting_structure": "a calculated one from the Materials Project", "before_relaxation": {"space_group": "Fm-3m", "cell": {"a": 5.845}, "sites": [["Ni", "8c", 0.25, 0.25, 0.25], ["Ti", "4a", 0, 0, 0], ["Al", "4b", 0.5, 0.5, 0.5]]}}, "notes_on_the_results": {"notes": ["Relaxed Ni₂TiAl: space group Fm-3m, 4 atoms in the primitive cell, 12.40 Å³ per atom, 6.44 g/cm³", "Neighbours: Ni has 4 Ti at 2.53 Å, 4 Al at 2.53 Å and 6 Ni at 2.92 Å. Ti has 8 Ni at 2.53 Å and 6 Al at 2.92 Å. Al has 8 Ni at 2.53 Å and 6 Ti at 2.92 Å.", "Formation energy: −0.632 eV per atom, from ferromagnetic fcc Ni (space group Fm-3m), ω-Ti (space group P6/mmm, lower in r²SCAN+rVV10 than its usual form) and fcc Al (space group Fm-3m).", "Cohesive energy: 5.25 eV per atom, from free atoms. The elements' own are Ni 4.91, Ti 4.92, Al 3.74. The calculated values leave out spin–orbit coupling, which lowers the cohesive energy of this crystal by 0.05 eV per atom, to 5.20. That estimate has only the changes in the elements' own cohesive energies.", "Magnetism: no moments. No lower state came from starting with parallel or opposed spins. The first, coarse run had moments, which died in the relaxation.", "Band gap (r²SCAN+rVV10): none, so it is a metal. The density of states at the Fermi level, averaged over about 0.1 eV, is 0.83 per eV per atom."]}, "run_times": {"this_calculation": ["r²SCAN+rVV10 single point, 16 runs: from 3 s (4 atoms, 9×9×9 k-mesh, light settings) to 31 s (8 atoms, 432 k-points, spin-polarised, light settings) on 4 vCPUs, summing to 3.1 min.", "r²SCAN+rVV10 single point, 2 runs (8 atoms, 2,048 k-points, spin-polarised): 9 to 20 s each on 16 vCPUs.", "r²SCAN+rVV10 relaxation, 2 runs (4 atoms, 9×9×9 k-mesh, spin-polarised, 5 steps): 7 to 14 s each on 4 vCPUs.", "r²SCAN+rVV10 relaxation (4 atoms, 16×16×16 k-mesh, 5 steps): 5 s on 16 vCPUs (AMD EPYC).", "r²SCAN+rVV10 single point with band energies (4 atoms, 1,024 k-points, bands at 145 k-points): 8 s on 4 vCPUs (Intel Xeon).", "Together these used 24 vCPU-minutes."]}}